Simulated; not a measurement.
{"formula": "YIr3P2", "space_group": "C2/m", "property": "electric field gradients and quadrupole couplings", "method": {"name": "r²SCAN", "program": "dft", "known_error": "These runs use's own PAW data, which differ from the ground state's."}, "notes": ["The gradients are for atoms at rest. Vzz is the tensor's principal value of largest size. A coupling is the size of eQVzz/h, for the isotope's tabulated quadrupole moment Q (Stone, IAEA, INDC(NDS)-0833, 2021). A site's number counts its element's sites in the structure's order.", "Spin–orbit coupling is left out, which can move the gradients at and beside Ir. In our tests it moved some heavy elements' by next to nothing, and Bi's in Bi₂Se₃ by over half."], "caution": "Some of these results are doubtful; see the notes after them.", "values": {"sites": {"Y1": {"Vzz_1e21_V_per_m2": -9.57, "asymmetry": 0.55}, "Y2": {"Vzz_1e21_V_per_m2": -4.52, "asymmetry": 0.59}, "Ir1": {"Vzz_1e21_V_per_m2": -15.3, "asymmetry": 0.84, "Vzz_axis": "at 23° to its shortest bond (to P)", "isotope": "191Ir", "quadrupole_coupling_size_MHz": 301, "highest_NQR_line_MHz": 167}, "Ir2": {"Vzz_1e21_V_per_m2": -6.05, "asymmetry": 0.33, "Vzz_axis": "at 60° to its shortest bond (to P)", "isotope": "191Ir", "quadrupole_coupling_size_MHz": 119, "highest_NQR_line_MHz": 60.7}, "Ir3": {"Vzz_1e21_V_per_m2": 5.66, "asymmetry": 0.58, "Vzz_axis": "along b", "isotope": "191Ir", "quadrupole_coupling_size_MHz": 112, "highest_NQR_line_MHz": 58.9}, "Ir4": {"Vzz_1e21_V_per_m2": 8.21, "asymmetry": 0.54, "Vzz_axis": "along b", "isotope": "191Ir", "quadrupole_coupling_size_MHz": 162, "highest_NQR_line_MHz": 84.9}, "Ir5": {"Vzz_1e21_V_per_m2": -13.6, "asymmetry": 0.01, "Vzz_axis": "towards a neighbouring P", "isotope": "191Ir", "quadrupole_coupling_size_MHz": 267, "highest_NQR_line_MHz": 134}, "P1": {"Vzz_1e21_V_per_m2": -3.28, "asymmetry": 0.27}, "P2": {"Vzz_1e21_V_per_m2": 3.85, "asymmetry": 0.17}, "P3": {"Vzz_1e21_V_per_m2": 4.49, "asymmetry": 0.23}}}, "structure": {"cell": {"a": 15.784, "b": 3.869, "c": 9.68, "beta": 107.29}, "sites": [["Y", "2a", 0, 0, 0], ["Y", "4i", 0.1518, 0, 0.6899], ["Ir", "2d", 0, 0.5, 0.5], ["Ir", "4i", 0.0411, 0, 0.3195], ["Ir", "4i", 0.2263, 0, 0.3951], ["Ir", "4i", 0.3257, 0, 0.0558], ["Ir", "4i", 0.3674, 0, 0.7914], ["P", "4i", 0.2028, 0, 0.137], ["P", "4i", 0.3641, 0, 0.5491], ["P", "4i", 0.4606, 0, 0.2218]], "relaxed_in": "r²SCAN", "starting_structure": "a calculated one from the Alexandria database"}, "ground_state": {"method": "r²SCAN", "program": "dft", "energy_above_hull_meV_per_atom": 20, "magnetic_order": "none"}, "notes_on_the_results": {"notes": ["By Löwdin's projections in the DFT code, Ir1's d orbitals hold 8.05 electrons, and dxy + dx²−y² − (dxz + dyz)/2 − dz² is +0.05, with z along the axis of Vzz; Ir4's d orbitals hold 8.15 electrons, and dxy + dx²−y² − (dxz + dyz)/2 − dz² is −0.29, with z along the axis of Vzz; Ir5's d orbitals hold 8.06 electrons, and dxy + dx²−y² − (dxz + dyz)/2 − dz² is −0.01, with z along the axis of Vzz. These counts move charge from anions to cations, so they compare only between sites with like neighbours, and to about 0.03 electron. A positive imbalance makes Vzz more positive, but uneven p orbitals, which aren't counted, often outweigh it.", "The gradient at Ir1, Ir2, Ir3, Ir4 and Ir5 is less sure than the known error says.", "At Y1, Y2, P1, P2 and P3, a coarser mesh of k-points may change the gradient by up to a quarter, or by 0.04 × 10²¹ V/m² where it is small.", "Where the asymmetry is near 1, Vzz's sign and axis say little.", "The remaining notes are on the crystal's structure and ground state.", "Another structure of this formula, one built by analogy with a form of YCo₃P₂, in space group Pmmn, lies 8 meV per atom below the crystal."]}, "run_times": {"this_property": ["r²SCAN single point with electric field gradients (18 atoms, 768 k-points): 1.9 min on 16 vCPUs (Intel Xeon).", "r²SCAN single point with electric field gradients on a coarser k-mesh as a check (18 atoms, 375 k-points): 3.2 min on 4 vCPUs (Intel Xeon).", "r²SCAN single point (18 atoms, 375 k-points): 33 s on 16 vCPUs (AMD EPYC).", "Together these used 53 vCPU-minutes."]}}